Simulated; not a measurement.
{"formula": "BaCu2GeS4", "space_group": "P3_121", "property": "relaxed structure and ground state", "method": {"name": "PBEsol", "program": "VASP 6.6.1", "in_general": "The crystal is relaxed with density functional theory in VASP, a plane-wave PAW code, using PBEsol, a GGA functional, with spin. DFT starts from a learned potential's guess (PET-MAD or PET-OMat) where that lies near the starting structure, and from the starting structure too where the guess goes far. A few collinear magnetic orders are tried wherever a moment survives, and the relaxation keeps the starting symmetry unless such an order lowers it. All this is at 0 K, for perfectly ordered crystals, without zero-point energy, spin–orbit coupling, a Hubbard U or long-range dispersion forces. VASP gives the energies, forces and stresses, and our own optimiser moves the atoms and the cell, with the stress corrected for the finite cutoff."}, "structure": {"cell": {"a": 6.171, "c": 15.269}, "sites": [["Ba", "3a", 0.4357, 0, "1/3"], ["Cu", "6c", 0.0674, 0.4247, 0.4218], ["Ge", "3b", 0.2899, 0, "5/6"], ["S", "6c", 0.0461, 0.536, 0.0516], ["S", "6c", 0.0985, 0.7647, 0.4981]], "relaxed_in": "PBEsol", "starting_structure": "a measured one from the Crystallography Open Database", "before_relaxation": {"space_group": "P3_1", "cell": {"a": 6.215, "c": 15.534}, "sites": [["Ba", "3a", 0, 0.4363, 0], ["Cu", "3a", 0.0746, 0.4109, 0.7561], ["Cu", "3a", 0.4083, 0.075, 0.9097], ["Ge", "3a", 0, 0.286, 0.4991], ["S", "3a", 0.0379, 0.5199, 0.3892], ["S", "3a", 0.0931, 0.7626, 0.8316], ["S", "3a", 0.3298, 0.2375, 0.5051], ["S", "3a", 0.5166, 0.037, 0.2816]]}}, "values": {"volume_Å3_per_atom": 20.98, "density_g_per_cm3": 4.6, "formation_energy_eV_per_atom": -0.862, "band_gap_eV": 1.08, "least_direct_gap_eV": 1.08, "magnetic_order": "none"}, "measured": ["Measured at an unlisted temperature, in space group P3_1: a = 6.215 Å and c = 15.534 Å (Zeitschrift für Naturforschung B 34, 386, 1979; COD 7221250). The relaxed volume is 3.1% smaller. The relaxed crystal is more symmetric than the measured one: its cell's shape differs by strains of up to 0.7%, and its atoms are displaced by up to 0.14 Å."], "notes_on_the_results": {"notes": ["Relaxed BaCu₂GeS₄: space group P3_121, 24 atoms in the primitive cell, 20.98 Å³ per atom, 4.60 g/cm³", "The crystal began in space group P3_1 with 24 atoms in the primitive cell, and ended within 0.03 Å of this higher symmetry.", "Neighbours: Ba has 8 S at 3.12 to 3.21 Å. Cu has 4 S (2 at 2.30, 1 at 2.32 and 1 at 2.35 Å) [CuS₄, with angles of 96 to 130°]. Ge has 4 S at 2.25 Å [GeS₄ tetrahedron, angles 104 to 117°]. S1 has 1 Ge at 2.25 Å, 2 Cu at 2.30 and 2.35 Å and 2 Ba at 3.16 and 3.21 Å. S2 has 1 Ge at 2.25 Å, 2 Cu at 2.30 and 2.32 Å and 2 Ba at 3.12 and 3.14 Å. The shortest Ba–Cu distance is 3.39 Å, Cu–Ge 3.64 Å and Ba–Ge 3.95 Å.", "DFT ends in this structure both from the starting structure and from a learned potential's guess.", "Formation energy: −0.862 eV per atom, from bcc Ba (space group Im-3m), fcc Cu (space group Fm-3m), Ge (space group Fd-3m) and orthorhombic S₈ (space group Fddd).", "Magnetism: no moments survive from a start with parallel spins.", "Band gap (PBEsol): 1.08 eV, direct, at Γ."], "on_the_method": {"caveats": ["It was published in P3₁, but has P3₁21 within 0.1 Å."]}}, "run_times": {"this_calculation": ["The learned potential PET-MAD, first guess at the structure, which DFT may not use (24 atoms): 11 s on 4 vCPUs (Intel Xeon).", "VASP, PBEsol single point, 2 runs (24 atoms, 9 k-points, spin-polarised, light settings): 67 to 75 s each on 32 vCPUs (AMD EPYC).", "The learned potential PET-OMat, finite-difference Hessian to precondition DFT's relaxation, 3 runs (24 atoms): 9 to 17 s each on 4 vCPUs (AMD EPYC), summing to 35 s.", "VASP, PBEsol relaxation, 3 runs (24 atoms): from 3.9 min (9 k-points, 5 steps) to 4.5 min (50 k-points, 3 steps) on 32 vCPUs, summing to 12 min.", "VASP, PBEsol single point with band energies (24 atoms, 32 k-points, bands at 57 k-points): 4.0 min on 32 vCPUs (AMD EPYC).", "Together these used 10 vCPU-hours."]}}